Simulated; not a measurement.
{"formula": "V2SiO5", "space_group": "Fddd", "property": "magnetic ground state among collinear orders", "method": {"name": "r²SCAN+U (U = 1 eV on V)", "program": "dft", "known_error": "On oxides and halides with a U in our tests, it told rightly whether a magnet has a net moment or is an antiferromagnet in 158 of 184, missed measured ordered moments by 0.3 μB on average, and gave an order to 10 of 11 that really have none."}, "notes": ["The moments are spins alone, and a site's is that within a sphere whose radius is about 0.4 of its atom's shortest bond.", "In our tests on oxides, the gap in r²SCAN with a U missed measured ones by 0.5 eV on average, and was about as often too wide as too narrow.", "With a U, an order of the d orbitals can distort a crystal far more than it really does."], "caution": "Some of these results are doubtful; see the notes after them.", "structure": {"origin_choice": 2, "cell": {"a": 7.503, "b": 7.689, "c": 12.448}, "sites": [["V", "16c", 0, 0, 0], ["Si", "8b", 0.125, 0.125, 0.625], ["O", "8a", 0.125, 0.125, 0.125], ["O", "32h", 0.003, 0.0004, 0.3042]], "relaxed_in": "r²SCAN+U (U = 1 eV on V)", "starting_structure": "a calculated one from the Alexandria database"}, "values": {"magnetic_order": "antiferromagnetic", "kind_of_order_is_decided_in_this_method": true, "net_moment_μB_per_formula_unit": 0.0, "site_moments_μB": {"V": [1.48, -1.48]}, "list_of_orders": [{"order": "the ground state's order (spins opposed in all of the V–V pairs at 2.70 Å, half at 3.64 Å and all at 6.75 Å)", "energy_meV_per_magnetic_atom": -87}, {"order": "spins opposed in all of the V–V pairs at 2.70 Å, half at 3.64 Å and none at 6.75 Å", "energy_meV_per_magnetic_atom": -86}, {"order": "spins opposed in half of the V–V pairs at 2.70 Å, half at 3.64 Å and half at 6.75 Å", "energy_meV_per_magnetic_atom": -46}, {"order": "spins opposed in half of the V–V pairs at 2.70 Å, 1/4 at 3.64 Å and half at 6.75 Å", "energy_meV_per_magnetic_atom": -32}, {"order": "parallel spins", "energy_meV_per_magnetic_atom": 0}]}, "ground_state": {"method": "r²SCAN+U", "program": "dft", "energy_above_hull_meV_per_atom": 0}, "notes_on_the_results": {"notes": ["By their coarse meshes of k-points, the list's energies can be several meV off.", "The crystal's relaxation began in space group I4_1/amd with 16 atoms in the primitive cell, and didn't keep that symmetry.", "Spins are opposed in all of the V–V pairs at 2.69 Å and in none at 3.63 Å. The spins form alternating (010) layers, 1.9 Å apart. In the usual tetragonal axes of the undistorted crystal, they are (110) layers.", "This is the lowest state found from nine collinear starts. The list's distances and energies, per V, are from rougher runs with fewer k-points, on the structure relaxed from parallel spins. With the two compared states relaxed and with the full k-points, this state lies 101 meV per V below parallel spins. The list leaves out further states, from −30 up.", "The electrons with a U may settle in several states, and this is the lowest that a search found in this cell. The orbitals with a U have less symmetry than the starting structure, and the atoms were free to follow. A run that starts from free atoms' orbitals, with high parallel spins, ends instead in a metal. Before DFT's relaxation, which may have begun from a structure that a learned potential had relaxed, that lies 38 meV per atom above the lowest state that a search of the orbitals finds."]}}